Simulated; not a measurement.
{"formula": "C17H11N5O2", "space_group": "P-1", "property": "effective masses", "method": {"name": "r²SCAN+rVV10 without spin–orbit coupling or phonons, as the bare bands' conductivity masses, averaged over each edge's carriers at 300 K", "program": "The DFT code and BoltzTraP2 26.3.1", "known_error": "We have no test on crystals of molecules or on bands as narrow as its electrons', whose masses depend strongly on the functional, and whose real carriers often hop as small polarons."}, "notes": ["A carrier's mass is the harmonic mean over directions.", "The distance to the next band is the least at one k-point, among the states within 0.1 eV of the edge.", "A density-of-states mass gives the effective density of states at 300 K, and can lie under the conductivity mass where a band isn't parabolic.", "Values are capped at 50 mₑ. A heavier mass is only rough, and the interpolation's noise can make it far too light.", "Coordinates of k are in the reciprocal axes of the conventional cell."], "caution": "The crystal's structure or ground state is in some doubt; see the notes after the results.", "values": {"electron_mass_mₑ": 5.6, "electron_masses_by_direction_mₑ": {"at 9° from the normal to the ac plane": 3.0, "at 2° from a": 5.6, "at 5° from the normal to the ab plane": 31}, "electron_density_of_states_mass_mₑ": 4.4, "effective_density_of_conduction_states_at_300_K_per_cm3": 2.3e+20, "conduction_bottom_at": "zone-boundary point k = (0.5, 0, 0.5)", "distance_to_the_next_conduction_band_eV": 0.18, "hole_mass_mₑ": 1.5, "hole_masses_by_direction_mₑ": {"at 23° from [01−1]": 0.54, "at 4° from a": 6.8, "at 19° from [011]": "over 50"}, "hole_density_of_states_mass_mₑ": 4.5, "effective_density_of_valence_states_at_300_K_per_cm3": 2.4e+20, "valence_top_at": "zone-boundary point k = (0.5, 0.5, 0)", "distance_to_the_next_valence_band_eV": 0.2}, "structure": {"cell": {"a": 6.81, "b": 7.52, "c": 14.383, "alpha": 74.25, "beta": 82.62, "gamma": 69.39}, "sites": [["C", "2i", 0.1407, 0.4425, 0.1858], ["C", "2i", 0.1632, 0.7287, 0.056], ["C", "2i", 0.1686, 0.2448, 0.2158], ["C", "2i", 0.1879, 0.5246, 0.0894], ["C", "2i", 0.2403, 0.5532, 0.4712], ["C", "2i", 0.2436, 0.1259, 0.15], ["C", "2i", 0.2431, 0.5361, 0.5701], ["C", "2i", 0.2599, 0.4041, 0.0233], ["C", "2i", 0.2724, 0.3922, 0.4343], ["C", "2i", 0.2744, 0.3545, 0.6333], ["C", "2i", 0.2867, 0.2041, 0.0541], ["C", "2i", 0.2963, 0.213, 0.4983], ["C", "2i", 0.2955, 0.1904, 0.5986], ["C", "2i", 0.2952, 0.9492, 0.7573], ["C", "2i", 0.2996, 0.5009, 0.9267], ["C", "2i", 0.3142, 0.9986, 0.66], ["C", "2i", 0.313, 0.7529, 0.8091], ["H", "2i", 0.0839, 0.5369, 0.2355], ["H", "2i", 0.1073, 0.8222, 0.1062], ["H", "2i", 0.1346, 0.1783, 0.2903], ["H", "2i", 0.2224, 0.663, 0.5967], ["H", "2i", 0.2687, 0.9705, 0.176], ["H", "2i", 0.2802, 0.4091, 0.3571], ["H", "2i", 0.2637, 0.0552, 0.8003], ["H", "2i", 0.2844, 0.3409, 0.7096], ["H", "2i", 0.3132, 0.0872, 0.4712], ["H", "2i", 0.339, 0.1137, 0.0026], ["H", "2i", 0.3408, 0.8847, 0.6223], ["O", "2i", 0.1758, 0.886, 0.4364], ["O", "2i", 0.1993, 0.7535, 0.3173], ["N", "2i", 0.2004, 0.8176, 0.968], ["N", "2i", 0.2037, 0.743, 0.404], ["N", "2i", 0.2675, 0.6985, 0.9062], ["N", "2i", 0.3628, 0.438, 0.8468], ["N", "2i", 0.3709, 0.5949, 0.7741]], "relaxed_in": "r²SCAN+rVV10", "starting_structure": "a measured one from the Crystallography Open Database"}, "ground_state": {"method": "r²SCAN+rVV10", "program": "dft", "energy_above_hull_meV_per_atom": 351, "magnetic_order": "none"}, "notes_on_the_results": {"notes": ["Holes, whose edge lies at the zone-boundary point k = (0.5, 0.5, 0): 0.54 mₑ at 23° from [01−1], 6.85 at 4° from a and 69 at 19° from [011], with a harmonic mean of 1.48. Their density-of-states mass, with all bands and valleys, is 4.54 mₑ. At the edge's own wavevector, the next band lies 0.38 eV lower. Among the states within 0.1 eV of the edge, that vertical distance falls to about 0.20 eV.", "The remaining notes are on the crystal's structure and ground state.", "In our tests on crystals of molecules, so narrow a gap in r²SCAN+rVV10 was typically 25 to 40% narrower than HSE06's, which may itself be too narrow."]}, "run_times": {"this_property": ["r²SCAN+rVV10 single point with band energies, 5 runs (70 atoms, 18 k-points): from 40 s (bands at 46 k-points) to 2.5 min (bands at 298 k-points) on 16 vCPUs (Intel Xeon), summing to 7.9 min.", "BoltzTraP2, band interpolation and Boltzmann transport (70 atoms, 4 bands, 569 irreducible k-points): 5 s on 4 vCPUs (AMD EPYC).", "Together these used 2.1 vCPU-hours."]}}